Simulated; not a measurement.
{"formula": "VCo2Pt3", "space_group": "Cmmm", "property": "relaxed structure and formation energy", "method": {"name": "r²SCAN", "program": "dft", "known_error": "On magnetic metals in our tests, it missed measured formation enthalpies by 0.08 eV per atom and volumes by 2% on average. Its competing phases and elements may have used any of our builds. Put on one zero, their energies agreed within 0.13 meV per atom in nine of ten, but about one magnetic run in fifty ended in another state."}, "notes": ["A learned potential took the relaxation's first steps, and DFT finished it. No distortion of lower symmetry was looked for, except any that an order of spins or orbitals brings, so the crystal may be unstable against one.", "The values with spin–orbit coupling rest on a further run, with no atom moved and the spins started along c. All the others leave it out.", "The hull is built from a list of measured and predicted phases of these elements, in the same method. Most of those were relaxed by a learned potential and then loosely by DFT, which in a few left the potential's cell as it was.", "In our tests the cohesive energies of 22 transition metals missed by 0.4 eV per atom on average, and a compound carries its elements' errors in proportion.", "The states at the Fermi level are averaged over about 0.1 eV.", "A label such as Co1 counts that element's sites, in the structure's order.", "The formation energy is relative to bcc V, ferromagnetic fcc Co (lower in r²SCAN than its usual form) and fcc Pt.", "Our list of phases has no other structure of this formula, so none was compared.", "r²SCAN puts the magnetic metals Cr, Fe and Co too low in energy beside many of their compounds, so one that has been made can seem unstable, most of all where that element is among its competing phases. In our tests, the formation energies of CoSb, Co₂P, Zr₂Co, HfCo₂, FeGe, FeSi and Cr₃Si lay about 0.1 to 0.2 eV per atom above measured ones, but those of Pt's alloys with Cr or Fe (CrPt₃, FePt, FePt₃ and Fe₃Pt) lay about as far below.", "r²SCAN can give a metal moments that are too large, or that the real one lacks, and can choose the wrong order."], "values": {"formation_energy_eV_per_atom": -0.323, "energy_above_hull_meV_per_atom": 50, "cohesive_energy_eV_per_atom": 5.52, "band_gap_eV": 0.0, "states_at_fermi_level_per_eV_per_atom": 0.71, "unenhanced_sommerfeld_coefficient_mJ_per_K2_per_mol_of_atoms": 1.67, "density_g_per_cm3": 15.24, "volume_Å3_per_atom": 13.7, "magnetic_order": "ferrimagnetic", "kind_of_order_is_decided_in_this_method": true, "net_moment_μB_per_formula_unit": 2.97, "formation_energy_with_spin_orbit_eV_per_atom": -0.315, "band_gap_with_spin_orbit_eV": 0.0, "states_at_fermi_level_with_spin_orbit_per_eV_per_atom": 0.66, "dimensions_of_bonding": 3, "is_polar": false, "nearest_neighbours_Å": {"Co–Co": 2.61, "V–Co": 2.64, "Co–Pt": 2.65}, "neighbours": {"V": "2 Co at 2.64 Å, 8 Pt (2 at 2.65, 4 at 2.66 and 2 at 2.72 Å) and 2 V at 2.82 Å [cuboctahedron]", "Co1": "4 V at 2.64 Å and 8 Pt (4 at 2.65 and 4 at 2.71 Å) [cuboctahedron]", "Co2": "8 Pt (4 at 2.65 and 4 at 2.70 Å) and 4 Co at 2.74 Å [cuboctahedron]", "Co3": "4 Co (2 at 2.61 and 2 at 2.74 Å) and 8 Pt (2 at 2.66, 2 at 2.69 and 4 at 2.70 Å) [cuboctahedron]", "Pt1": "6 Co (2 at 2.65, 2 at 2.69 and 2 at 2.71 Å), 2 V at 2.65 Å and 4 Pt at 2.70 Å [cuboctahedron]", "Pt2": "5 Co (1 at 2.65, 1 at 2.66 and 3 at 2.70 Å), 3 V (2 at 2.66 and 1 at 2.72 Å) and 4 Pt at 2.70 Å [cuboctahedron]"}, "lowest_mixture_of_other_formulas": [{"formula": "Co3Pt", "space_group": "P6_3/mmc", "share_of_atoms": 0.444, "formation_energy_eV_per_atom": -0.117, "structure_is_from": "the Materials Project"}, {"formula": "VPt2", "space_group": "Immm", "share_of_atoms": 0.333, "formation_energy_eV_per_atom": -0.615, "structure_is_from": "the Materials Project"}, {"formula": "VPt3", "space_group": "Pm-3m", "share_of_atoms": 0.222, "formation_energy_eV_per_atom": -0.524, "structure_is_from": "the Materials Project"}], "energy_above_that_mixture_meV_per_atom": 50}, "structure": {"cell": {"a": 3.818, "b": 11.445, "c": 7.523}, "sites": [["V", "4i", 0, 0.3404, 0], ["Co", "2a", 0, 0, 0], ["Co", "2d", 0, 0, 0.5], ["Co", "4j", 0, 0.328, 0.5], ["Pt", "4l", 0, 0.5, 0.2559], ["Pt", "8n", 0, 0.1664, 0.2454]], "relaxed_in": "r²SCAN", "before_relaxation": {"source": "a calculated one from the Alexandria database", "space_group": "Cmmm", "cell": {"a": 3.828, "b": 11.519, "c": 7.504}, "sites": [["V", "4i", 0, 0.3437, 0], ["Co", "2a", 0, 0, 0], ["Co", "2d", 0, 0, 0.5], ["Co", "4j", 0, 0.3269, 0.5], ["Pt", "4l", 0, 0.5, 0.2554], ["Pt", "8n", 0, 0.1667, 0.2455]]}}, "run_times": {"relaxation_and_ground_state": ["The learned potential PET-OMat, first guess at the structure, which DFT may not use (12 atoms): 13 s on 4 vCPUs (AMD EPYC).", "r²SCAN single point, 12 runs (12 atoms): from 18 s (216 k-points, light settings) to 71 s (216 k-points, spin-polarised, light settings) on 4 vCPUs (Intel Xeon), summing to 8.2 min.", "r²SCAN single point, 20 runs (spin-polarised): from 6 s (12 atoms, 270 k-points, light settings) to 4.0 min (24 atoms, 120 k-points, light settings) on 16 vCPUs, summing to 17 min.", "r²SCAN relaxation, 4 runs (12 atoms, 240 k-points, spin-polarised, 6 steps): 23 to 35 s each on 16 vCPUs (Intel Xeon), summing to 1.9 min.", "r²SCAN single point with band energies (12 atoms, 540 k-points, bands at 204 k-points, spin-polarised): 49 s on 16 vCPUs (Intel Xeon).", "r²SCAN single point with density of states (12 atoms, 108 k-points, 864-point k-mesh for the density of states, spin-polarised): 36 s on 16 vCPUs (Intel Xeon).", "r²SCAN+SOC single point with density of states (12 atoms, 108 k-points, 864-point k-mesh for the density of states): 82 s on 16 vCPUs (Intel Xeon).", "Together these used 6.4 vCPU-hours."]}}